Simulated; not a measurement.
{"formula": "AgBiSeS", "space_group": "P6_3mc", "property": "large polarons", "method": {"name": "r²SCAN+rVV10, by Fröhlich's model and Feynman's solution of it, from the band masses, the Born charges and the vibrations at Γ, with the response to a field in r²SCAN", "program": "dft", "known_error": "In our tests on six simple semiconductors and halides, the electrons' coupling lay within 20% of the value that follows from measurements in five (listed by Devreese, arXiv:cond-mat/0004497) and was half of it in CuCl (whose measured phonon we took from memory), and holes, edges of d or f bands and compounds of Pb, Bi or Po weren't tested."}, "notes": ["Spin–orbit coupling is left out. Where an edge is made of the levels of Bi or Se, other than s levels, it can change that carrier's mass severalfold, and the other values change with the mass.", "Masses are in electron masses, at the polar phonons' energy from each band edge, and α is the Fröhlich coupling. The model leaves out short-range forces, which can trap a carrier whatever its α.", "Here k is in the reciprocal vectors of the cell that is given.", "The remaining notes are on the crystal's structure and ground state.", "r²SCAN+rVV10 puts Cu's and Ag's filled d levels too high, so such a compound's gap is typically 0.6 to 1.1 eV too narrow, and can close.", "With spin–orbit coupling a gap in r²SCAN+rVV10 is usually too narrow, so it needn't be nearer the real one than the gap without."], "caution": "Some of these results are doubtful; see the notes after them.", "values": {"electron_frohlich_coupling": 0.682, "electron_polaron_binding_meV": 14, "electron_polaron_mass_m_e": 0.2, "hole_frohlich_coupling": 1.62, "hole_polaron_binding_meV": 36, "hole_polaron_mass_m_e": null, "mean_longitudinal_polar_phonon_meV": 21}, "structure": {"cell": {"a": 4.143, "c": 13.876}, "sites": [["Ag", "2a", 0, 0, 0], ["Bi", "2b", "1/3", "2/3", 0.2227], ["Se", "2b", "1/3", "2/3", 0.5909], ["S", "2a", 0, 0, 0.3233]], "relaxed_in": "r²SCAN+rVV10", "starting_structure": "a calculated one from the Alexandria database"}, "ground_state": {"method": "r²SCAN+rVV10", "program": "dft", "energy_above_hull_meV_per_atom": 24, "magnetic_order": "none"}, "notes_on_the_results": {"notes": ["ε∞ is 12.75 and ε₀ is 53.3, and 1/ε∞ − 1/ε₀, as a mean over directions, is 0.0565. The longitudinal polar modes that screen most lie between 15 and 29 meV.", "Electrons, at Γ: the conductivity mass is 0.17, and α uses ⟨√m⟩² = 0.24. Summed over the polar modes, α is 0.68, and with a mean phonon of 21 meV the length √(ħ/2mω) is 27.8 Å. The polaron is bound by 14.2 meV, and its mass is 0.20. With the band's anisotropy, the coupling adds to the polaron's mass, to first order, as α = 0.98 would in a round band. By direction and band, the masses run from about 0.11 to 11 or more, so one mass stands for them only roughly. At 0.23 Å⁻¹ from this edge the band is still within 0.03 eV of it, so these carriers' values are rough.", "Holes, at a point near k = (0.15, 0.15, 0): the conductivity mass is 1.1, and α uses ⟨√m⟩² = 1.3. Summed over the polar modes, α is 1.62, and with a mean phonon of 22 meV the length √(ħ/2mω) is 11.8 Å. The polaron is bound by 35.7 meV, and its mass is 1.6. With the band's anisotropy, the coupling adds to the polaron's mass, to first order, as α = 1.85 would in a round band. By direction and band, the masses run from about 0.71 to 3.2 or more, so one mass stands for them only roughly. The conductivity mass and the polaron's mass are unsure, since they depend on how the band is interpolated and averaged between the calculated directions. So the polaron's mass counts as no value.", "Each band within 0.12 eV of an edge is calculated out to 0.4 Å⁻¹ from it, and interpolated smoothly between the calculated directions. The conductivity mass is from the carriers' mean squared speed in those bands, by Boltzmann's weights. Their kT is set to two fifths of the phonons' energy, so that a parabolic band's current would be carried at that energy.", "For the coupling and the range of masses, a band is taken as a parabola in each direction, which understates α and the polaron's mass where it flattens further out. Where it doesn't reach the phonons' energy, the parabola is fitted where it comes nearest to that, and is rough. In the coupling, a split-off band counts by its Boltzmann factor at 300 K, or is left out if it's over 0.04 eV away and flat in some direction. A polaron's mass is the conductivity mass times the factor that Feynman's whole solution gives for the ellipsoid that best fits its band.", "The lowest vibration at Γ, at 4i cm⁻¹, is too near zero to tell whether the crystal would distort.", "With so narrow a calculated gap, ε∞ and a light band's mass can be far off, and the polarons' values with them."]}, "run_times": {"this_property": ["r²SCAN+rVV10 finite-difference Γ-point phonons with their ground state (8 atoms, 192 k-points): 37 s on 16 vCPUs (AMD EPYC).", "r²SCAN DFPT permittivity and Born charges with their ground state (8 atoms, 192 k-points, 676-point k-mesh for the density and further k-points of its own for the field's response): 82 s on 16 vCPUs (AMD EPYC).", "r²SCAN+rVV10 single point with band energies (8 atoms, 72 k-points, bands at 42 k-points): 19 s on 4 vCPUs (AMD EPYC).", "r²SCAN+rVV10 single point with band energies (8 atoms, 72 k-points, bands at 99 k-points): 12 s on 16 vCPUs (AMD EPYC).", "r²SCAN+rVV10 single point with band energies (8 atoms, 72 k-points, bands at 169 k-points): 41 s on 4 vCPUs (Intel Xeon).", "Together these used 39 vCPU-minutes."]}}